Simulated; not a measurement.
{"formula": "LaIrPO", "space_group": "P4/nmm", "property": "electric field gradients and quadrupole couplings", "method": {"name": "r²SCAN", "program": "our DFT code", "known_error": "In our tests on 74 crystals, 83 quadrupole couplings of various elements lay typically 10% from the measured ones, and within 25% four times in five, though small ones can be far off."}, "notes": ["The gradients are for atoms at rest. Vzz is the tensor's principal value of largest size. A coupling is the size of eQVzz/h, for the isotope's tabulated quadrupole moment Q (Stone, IAEA, INDC(NDS)-0833, 2021). The gradients are calculated with harder PAW data than usual, which can change the gradients at elements other than Ir by about a tenth.", "Spin–orbit coupling is left out, which can move the gradients at and beside Ir. In our tests it moved some heavy elements' by next to nothing, and Bi's in Bi₂Se₃ by over half.", "The gradient at Ir is less sure than the known error says. In our repeats of gradients over 0.3 × 10²¹ V/m² that passed our other checks, our DFT code's and VASP's sizes differed by over a quarter at 17 of 48 sites of Ni and 12 of 44 of Ir, against 4% of all others."], "caution": "Some of these results are doubtful; see the notes after them.", "structure": {"origin_choice": 2, "cell": {"a": 3.999, "c": 8.685}, "sites": [["La", "2c", 0.25, 0.25, 0.3554], ["Ir", "2a", 0.75, 0.25, 0], ["P", "2c", 0.25, 0.25, 0.8534], ["O", "2b", 0.75, 0.25, 0.5]], "relaxed_in": "r²SCAN", "starting_structure": "a calculated one from the Alexandria database"}, "values": {"sites": {"La": {"Vzz_1e21_V_per_m2": 2.25, "asymmetry": 0.0, "isotope": "139La", "quadrupole_coupling_size_MHz": 11.2, "highest_NQR_line_MHz": 2.4}, "P": {"Vzz_1e21_V_per_m2": -3.95, "asymmetry": 0.0}, "O": {"Vzz_1e21_V_per_m2": 1.31, "asymmetry": 0.0, "isotope": "17O", "quadrupole_coupling_size_MHz": 0.81, "highest_NQR_line_MHz": 0.243}}}, "ground_state": {"method": "r²SCAN", "program": "our DFT code", "energy_above_hull_meV_per_atom": 0, "magnetic_order": "none"}, "notes_on_the_results": {"notes": ["At Ir, a coarser mesh of k-points changes the gradient by 9%.", "By Löwdin's projections, Ir's d orbitals hold 8.05 electrons, and dxy + dx²−y² − (dxz + dyz)/2 − dz² is −0.21, with z along the axis of Vzz. These counts move charge from anions to cations, so they compare only between sites with like neighbours, and to about 0.03 electron. A positive imbalance makes Vzz more positive, but uneven p orbitals, which aren't counted, often outweigh it.", "At La, P and O, a coarser mesh of k-points may change the gradient by up to a quarter, or by 0.04 × 10²¹ V/m² where it is small."]}, "run_times": {"this_property": ["Our DFT code, r²SCAN single point with electric field gradients (8 atoms, 2,890 k-points, 800 eV cutoff): 33 s on 16 vCPUs (AMD EPYC).", "Our DFT code, r²SCAN single point with electric field gradients (8 atoms, 1,280 k-points, 800 eV cutoff): 57 s on 4 vCPUs (AMD EPYC).", "Our DFT code, r²SCAN single point (8 atoms, 576 k-points): 25 s on 4 vCPUs (AMD EPYC).", "Together these used 14 vCPU-minutes."]}}